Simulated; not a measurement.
{"formula": "Ba3GeO5", "space_group": "R3m", "property": "second-order optical susceptibility", "method": {"name": "r²SCAN perturbation theory to third order, for the electrons at low frequency with the ions held", "program": "The DFT code, with our own scripts for the figures over directions", "known_error": "In our tests on 17 crystals with gaps over 1.5 eV in r²SCAN, a main entry was typically 15% from the one measured with infrared light and at worst 3 times it, in NaNO₂, and small entries were far rougher."}, "notes": ["The response has local fields but no excitons, and keeps r²SCAN's own gap, which is about 3.3 eV on its k-mesh, though a mesh can miss the band edges.", "d is half of χ⁽²⁾, in Voigt's notation with x along a and z along c. Symmetry, and Kleinman's at low frequency, gives the entries that aren't listed, and all change sign in the inverted crystal.", "A powder's d is Kurtz and Perry's root mean square over orientations, which ignores phase matching. The largest d is a size, without its sign.", "Miller's ratio is the powder's d over the cube of the mean linear susceptibility.", "The remaining notes are on the crystal's structure and ground state.", "The gap in r²SCAN is typically 20 to 30% too narrow, by our tests."], "caution": "Some of these results are doubtful; see the notes after them.", "values": {"powder_d_pm_per_V": 3.41, "largest_d_with_pump_and_harmonic_polarised_alike_pm_per_V": 5.36, "light_polarised_for_that_d": "along c", "d_pm_per_V": {"d33": -5.36, "d31": 3.17, "d22": 1.45}, "refractive_indices_for_light_polarised": {"across c": 1.845, "along c": 1.839}, "miller_ratio_pm_per_V": 0.248}, "measured": ["Measured on Ba3GeO5 (tetragonal): refractive index 1.9 (at 589 nm, least principal value).", "Measured on Ba3GeO5 (tetragonal): refractive index 1.91 (at 589 nm, greatest principal value)."], "structure": {"cell": {"a": 7.975, "c": 28.396}, "sites": [["Ba", "9b", 0.1567, 0.8433, 0], ["Ba", "9b", 0.1659, 0.8341, 0.7772], ["Ba", "9b", 0.1767, 0.8233, 0.5548], ["Ge", "3a", 0, 0, 0.2215], ["Ge", "3a", 0, 0, 0.4404], ["Ge", "3a", 0, 0, 0.6611], ["O", "3a", 0, 0, 0.0562], ["O", "3a", 0, 0, 0.1595], ["O", "3a", 0, 0, 0.3779], ["O", "3a", 0, 0, 0.5987], ["O", "3a", 0, 0, 0.8291], ["O", "3a", 0, 0, 0.9431], ["O", "9b", 0.1204, 0.8796, 0.6822], ["O", "9b", 0.1209, 0.8791, 0.4611], ["O", "9b", 0.2121, 0.7879, 0.9079]], "relaxed_in": "r²SCAN", "starting_structure": "a calculated one from the Alexandria database"}, "ground_state": {"method": "r²SCAN", "program": "dft", "energy_above_hull_meV_per_atom": 51, "magnetic_order": "none"}, "notes_on_the_results": {"notes": ["A polar vibration, at 18i cm⁻¹, is too near zero to tell whether the crystal would distort.", "The remaining notes are on the crystal's structure and ground state.", "The crystal lies 51 meV per atom above another structure of this formula, one from the Materials Project in space group P4/ncc."]}, "run_times": {"this_property": ["r²SCAN DFPT Raman tensors and χ⁽²⁾ with their ground state (27 atoms, 2×2×2 k-mesh, 4×4×4 k-mesh for the density and further k-points of its own for the field's response): 4.2 min on 16 vCPUs (AMD EPYC)."]}}